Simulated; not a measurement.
{"material": "amorphous SiO₂/largely crystalline HfO₂ with an oxide layer of 50% Rb and 50% Tb", "family": "dipole layers between amorphous silica and largely crystalline hafnia", "design": {"dopant": "Rb", "codopant": "Tb", "share": 50}, "added_cations_1e14_per_cm2": {"Rb": 3.63, "Tb": 3.63}, "method": "Learned potentials made this structure. NEP89 quenched the two films, and PET-MAD relaxed them, and then, with every mass set to 25 u, melted the middle of the stack at 5000 K, held it at 3200 K for 4.5 ps, cooled it to 1400 K in 9 ps and then to 100 K, and relaxed it. r²SCAN in our DFT code at 500 eV (PAW, Γ point, dipole correction) then relaxed it for up to 12 steps, towards 0.12 eV/Å. Atoms tagged 0 stayed where the potentials put them, and those tagged 2 moved as one body. The undoped stacks' and crystalline oxides' values were calculated beforehand in our DFT code, with the same PAW files. A threshold shift is the vacuum step of a blank, which is the same stack with a layer of HfO₂, less this stack's. The learned potential is poor for open 4f shells, so it melted Y in place of Tb, and only the DFT relaxation tells the two apart. There Tb is trivalent, with its 4f electrons held in the core, so their levels are left out of the gap.", "check_against_measurements": "This method missed its check: for six elements, differences between mean shifts were 0.32 V off, where 0.25 was allowed and predicting no change gives 0.44. That supports a large change's direction, and not its size. The other quantities are unchecked. No measured shift was compared for Rb. No measured shift was compared for Tb.", "limits": "There is no silicon channel, gate metal or fixed charge, and the layer was put at the interface by hand. The potentials have no explicit long-range electrostatics. PET-MAD's energies favour large dipoles more than r²SCAN's do, so it probably exaggerates differences between layers. The slab's free faces can set its gap. The melt's height is fixed by an assumed volume for each oxide, which the added thickness mostly repeats.", "note": "This is one small glass. Its step scatters from glass to glass by 0.6 to 1.2 V, depending on the layer, so only the mean of many is a prediction. A state's shares are as our DFT code divides it among the atoms, and another division would give other shares.", "caution": "Some of these results are doubtful; see the notes after them.", "zero_of_the_shifts": "The blank only adds HfO₂ to HfO₂, which should shift nothing, yet its vacuum step lies 0.26 ± 0.05 V from that of the stack with no layer, for an unknown cause. So the zero of these shifts is unsure by about that much, and those from the blank were mostly more negative than the measured ones.", "threshold_shift_of_all_cells_V": {"mean": -1.155, "standard_error": 0.095, "cells": 125, "mean_from_the_stack_with_no_layer": -0.887}, "r2SCAN": {"vacuum_step_hafnia_less_silica_eV": 0.469, "slab_gap_eV": 3.59, "highest_filled_state_shares": {"O": 0.95, "Si": 0.0, "Hf": 0.04, "Rb": 0.0, "Tb": 0.0}, "lowest_empty_state_shares": {"O": 0.65, "Si": 0.2, "Hf": 0.01, "Rb": 0.04, "Tb": 0.1}, "threshold_shift_V": -2.146, "largest_force_left_eV_per_angstrom": 1.586, "dopants": {"Rb": {"effective_coordination_number": 5.76, "oxygen_bond_angstrom": 2.857, "share_of_its_oxygens_on_Si": 0.52, "share_of_its_oxygens_on_Hf": 0.44}, "Tb": {"effective_coordination_number": 5.05, "oxygen_bond_angstrom": 2.249, "share_of_its_oxygens_on_Si": 0.4, "share_of_its_oxygens_on_Hf": 0.53}}, "Si_O_Si_bridges": 46, "oxygens_on_one_Si": 5, "O_O_bonds": 0}, "structure_from_the_learned_potentials": {"cell_angstrom": [10.5, 10.5, 29.0], "elements": "O O O O Si O O Si Si Si O O Si O O O O Si Si O O O O O Si Si O Si O O O O O Si Si Si O Si Si Si Si O O O O O O Si O O O O O O O O O O Si Si Si O O Si O O Si O O O Si O O O Hf O O Hf O O O Hf O O Hf O Hf Hf O O O O Hf Hf Hf O O O Hf Hf O O O O O O O Hf Hf Hf Hf O O Hf Hf O O O O Hf O O Hf Hf O Hf O Hf O O O Hf O O O O O O Hf O O O O O Rb O O O O Rb Tb O O Rb O Rb Tb O Tb Tb", "tags": "0100101111100111011011101001101010000000011100100110101000010000011011102121121212222122211211122112222222111111122211111211211212121212222212111111111111111111", "positions_angstrom": [[6.782, 2.084, 7.287], [6.958, 5.562, 12.413], [2.41, 1.189, 8.084], [6.141, 0.869, 5.048], [0.307, 6.387, 13.636], [6.708, 7.78, 6.316], [5.505, 7.526, 11.982], [0.158, 1.032, 11.249], [9.853, 4.802, 9.504], [6.708, 8.496, 11.586], [4.516, 1.687, 11.658], [4.824, 8.987, 5.168], [7.979, 6.825, 6.734], [8.808, 5.068, 16.755], [4.738, 5.836, 10.043], [9.318, 6.214, 10.155], [10.348, 5.186, 7.969], [2.56, 0.288, 9.437], [8.674, 7.582, 9.631], [9.706, 1.882, 7.69], [1.656, 0.899, 10.627], [8.094, 8.668, 12.497], [8.741, 3.771, 10.023], [5.014, 4.557, 7.484], [5.218, 0.545, 10.778], [10.426, 5.354, 6.354], [1.465, 5.712, 5.902], [1.064, 3.85, 11.73], [2.068, 9.276, 9.142], [2.702, 5.34, 8.18], [0.782, 4.412, 10.244], [10.083, 3.88, 5.797], [0.151, 2.479, 12.016], [9.359, 0.531, 8.524], [7.016, 2.098, 5.674], [4.957, 0.007, 5.776], [5.346, 5.989, 5.226], [6.513, 0.741, 8.144], [1.21, 9.049, 7.808], [5.143, 7.518, 5.836], [9.977, 2.309, 6.143], [7.192, 8.015, 10.126], [10.286, 10.316, 12.282], [0.596, 4.976, 12.785], [9.336, 6.486, 5.858], [7.905, 10.429, 8.163], [4.021, 10.37, 9.961], [2.366, 6.455, 7.053], [0.948, 1.643, 5.808], [6.063, 10.01, 11.675], [6.199, 1.196, 9.669], [7.331, 5.355, 6.923], [0.144, 7.721, 12.609], [8.602, 1.874, 5.334], [3.848, 3.439, 9.575], [1.222, 7.476, 7.598], [6.362, 3.542, 5.274], [3.753, 7.246, 6.699], [2.174, 0.802, 6.488], [5.377, 5.773, 11.828], [5.979, 4.816, 6.204], [10.334, 9.829, 8.083], [5.356, 10.391, 7.373], [4.13, 4.898, 8.801], [1.809, 9.721, 6.46], [4.144, 5.678, 12.878], [4.054, 3.187, 11.169], [3.577, 0.885, 5.668], [9.54, 0.953, 10.082], [7.746, 3.133, 14.14], [9.657, 8.823, 11.979], [8.545, 7.534, 8.054], [7.613, 5.626, 22.126], [9.111, 4.316, 19.75], [2.361, 6.745, 22.423], [2.31, 6.999, 20.266], [0.616, 4.607, 18.313], [9.363, 1.493, 22.424], [9.357, 9.538, 19.945], [7.611, 8.152, 21.934], [4.015, 1.842, 18.329], [4.111, 4.161, 23.523], [4.103, 2.905, 21.94], [5.861, 8.118, 23.886], [2.361, 1.496, 22.424], [7.606, 9.902, 18.206], [5.863, 6.744, 22.418], [4.11, 9.41, 23.521], [2.364, 5.311, 23.953], [0.652, 9.895, 18.19], [2.635, 3.484, 11.913], [0.608, 8.151, 21.937], [7.576, 8.398, 19.762], [2.367, 0.476, 18.737], [4.163, 3.066, 19.858], [5.864, 5.31, 23.946], [0.609, 2.902, 21.942], [5.836, 9.539, 19.924], [5.779, 0.49, 18.421], [5.862, 1.494, 22.422], [9.362, 2.866, 23.894], [2.359, 8.118, 23.892], [5.861, 0.058, 23.949], [2.362, 0.06, 23.95], [4.111, 0.379, 22.13], [7.611, 2.902, 21.938], [4.018, 7.016, 18.27], [9.434, 5.845, 18.421], [7.51, 3.139, 19.89], [0.605, 3.192, 19.766], [4.159, 8.329, 19.796], [3.129, 5.044, 16.821], [9.111, 1.181, 16.467], [0.611, 9.407, 23.521], [7.612, 9.406, 23.519], [9.362, 0.056, 23.951], [5.819, 4.211, 19.443], [2.354, 9.534, 20.118], [5.845, 7.059, 20.297], [9.355, 0.586, 18.437], [9.421, 7.022, 20.271], [7.612, 0.377, 22.132], [2.284, 5.837, 18.46], [7.385, 2.263, 16.136], [9.361, 8.115, 23.889], [0.574, 8.437, 19.803], [2.579, 4.286, 19.774], [7.613, 4.16, 23.519], [5.852, 1.72, 20.289], [9.361, 5.309, 23.948], [0.736, 1.871, 18.317], [0.612, 4.158, 23.525], [2.339, 1.779, 20.335], [5.86, 2.869, 23.89], [7.668, 7.02, 18.26], [0.612, 0.375, 22.131], [0.614, 5.624, 22.132], [2.36, 2.869, 23.896], [9.364, 6.743, 22.419], [4.103, 8.154, 21.936], [9.358, 1.8, 20.204], [4.111, 5.628, 22.131], [6.03, 0.897, 16.374], [0.61, 7.14, 18.164], [6.233, 9.156, 15.024], [4.033, 9.827, 18.19], [6.429, 3.979, 16.492], [1.626, 6.702, 14.493], [5.708, 6.505, 15.613], [2.559, 7.343, 11.105], [5.827, 5.796, 17.792], [9.408, 6.268, 14.358], [5.416, 3.969, 11.579], [0.557, 3.344, 15.897], [9.65, 8.683, 10.356], [10.339, 8.723, 15.845], [3.68, 5.968, 14.978], [7.513, 2.021, 18.273], [7.522, 5.284, 14.975], [7.639, 3.611, 11.947]]}, "structure_after_r2SCAN": {"cell_angstrom": [10.5, 10.5, 29.0], "elements": "O O O O Si O O Si Si Si O O Si O O O O Si Si O O O O O Si Si O Si O O O O O Si Si Si O Si Si Si Si O O O O O O Si O O O O O O O O O O Si Si Si O O Si O O Si O O O Si O O O Hf O O Hf O O O Hf O O Hf O Hf Hf O O O O Hf Hf Hf O O O Hf Hf O O O O O O O Hf Hf Hf Hf O O Hf Hf O O O O Hf O O Hf Hf O Hf O Hf O O O Hf O O O O O O Hf O O O O O Rb O O O O Rb Tb O O Rb O Rb Tb O Tb Tb", "tags": "0100101111100111011011101001101010000000011100100110101000010000011011102121121212222122211211122112222222111111122211111211211212121212222212111111111111111111", "positions_angstrom": [[6.782, 2.084, 7.287], [6.811, 5.864, 12.114], [2.41, 1.189, 8.084], [6.141, 0.869, 5.048], [0.155, 6.354, 13.82], [6.708, 7.78, 6.316], [5.335, 7.759, 11.748], [0.102, 1.038, 11.266], [9.797, 4.753, 9.439], [6.645, 8.627, 11.528], [4.447, 1.79, 11.649], [4.824, 8.987, 5.168], [7.979, 6.825, 6.734], [7.333, 5.293, 16.738], [4.787, 5.952, 9.876], [9.116, 6.099, 10.136], [10.348, 5.186, 7.969], [2.538, 0.303, 9.459], [8.641, 7.568, 9.654], [9.706, 1.882, 7.69], [1.597, 0.897, 10.625], [8.024, 8.686, 12.48], [8.708, 3.633, 9.707], [5.014, 4.557, 7.484], [5.186, 0.659, 10.791], [10.426, 5.354, 6.354], [1.465, 5.712, 5.902], [0.929, 3.9, 11.752], [2.086, 9.286, 9.122], [2.702, 5.34, 8.18], [0.703, 4.443, 10.25], [10.083, 3.88, 5.797], [0.078, 2.495, 12.0], [9.359, 0.531, 8.524], [7.016, 2.098, 5.674], [4.957, 0.007, 5.776], [5.346, 5.989, 5.226], [6.513, 0.741, 8.144], [1.21, 9.049, 7.808], [5.143, 7.518, 5.836], [9.977, 2.309, 6.143], [7.203, 8.184, 10.071], [10.252, 10.312, 12.293], [0.39, 5.057, 12.732], [9.336, 6.486, 5.858], [7.905, 10.429, 8.163], [3.998, 10.437, 9.995], [2.366, 6.455, 7.053], [0.948, 1.643, 5.808], [6.106, 10.175, 11.663], [6.14, 1.262, 9.627], [7.331, 5.355, 6.923], [0.048, 7.748, 12.853], [8.602, 1.874, 5.334], [3.753, 3.51, 9.614], [1.222, 7.476, 7.598], [6.362, 3.542, 5.274], [3.753, 7.246, 6.699], [2.174, 0.802, 6.488], [5.217, 6.03, 11.602], [5.979, 4.816, 6.204], [10.334, 9.829, 8.083], [5.356, 10.391, 7.373], [4.13, 4.898, 8.801], [1.809, 9.721, 6.46], [3.882, 5.901, 12.5], [3.948, 3.291, 11.224], [3.577, 0.885, 5.668], [9.504, 0.892, 10.087], [7.698, 3.521, 13.64], [9.619, 8.804, 12.06], [8.545, 7.534, 8.054], [6.95, 6.325, 21.214], [8.606, 4.988, 19.064], [1.698, 7.444, 21.511], [1.667, 7.668, 19.378], [-0.034, 5.207, 17.354], [8.7, 2.193, 21.512], [8.777, 10.185, 19.105], [6.948, 8.851, 21.022], [3.346, 2.466, 17.44], [3.448, 4.86, 22.611], [3.44, 3.604, 21.028], [5.199, 8.817, 22.974], [1.698, 2.195, 21.512], [6.954, 10.648, 17.474], [5.2, 7.443, 21.506], [3.448, 10.11, 22.609], [1.701, 6.01, 23.041], [0.072, 10.486, 17.29], [2.505, 3.529, 11.959], [-0.054, 8.851, 21.025], [6.948, 9.169, 18.912], [1.715, 1.174, 17.916], [3.502, 3.873, 18.839], [5.202, 6.009, 23.035], [-0.053, 3.601, 21.03], [5.123, 10.233, 19.082], [5.071, 1.155, 17.606], [5.2, 2.193, 21.511], [8.7, 3.566, 22.983], [1.696, 8.817, 22.98], [5.199, 0.757, 23.038], [1.7, 0.759, 23.039], [3.448, 1.078, 21.219], [6.948, 3.601, 21.027], [3.212, 7.772, 17.34], [8.773, 6.473, 17.669], [6.907, 3.821, 18.95], [-0.061, 3.851, 18.912], [3.444, 9.059, 18.899], [3.191, 5.219, 17.034], [8.384, 1.532, 15.64], [-0.051, 10.106, 22.61], [6.95, 10.105, 22.608], [8.7, 0.756, 23.039], [5.268, 4.958, 18.918], [1.694, 10.218, 19.289], [5.218, 7.756, 19.28], [8.826, 1.128, 17.6], [8.781, 7.662, 19.363], [6.95, 1.076, 21.221], [1.649, 6.416, 17.757], [6.639, 2.556, 15.285], [8.698, 8.814, 22.977], [-0.033, 9.066, 18.909], [1.751, 4.974, 19.144], [6.951, 4.859, 22.607], [5.169, 2.433, 19.359], [8.698, 6.008, 23.037], [0.066, 2.468, 17.464], [-0.05, 4.858, 22.614], [1.703, 2.485, 19.427], [5.198, 3.568, 22.979], [7.238, 7.933, 17.331], [-0.05, 1.074, 21.22], [-0.049, 6.323, 21.221], [1.698, 3.568, 22.984], [8.701, 7.442, 21.508], [3.44, 8.853, 21.025], [8.636, 2.442, 19.234], [3.448, 6.327, 21.22], [5.322, 1.183, 15.493], [-0.01, 7.738, 17.331], [6.941, 9.408, 15.108], [3.305, 10.47, 17.294], [5.375, 4.122, 14.851], [1.506, 6.459, 14.662], [5.225, 6.851, 15.161], [2.25, 7.265, 10.989], [5.302, 6.602, 17.462], [9.29, 6.104, 14.574], [5.287, 4.116, 11.539], [-0.166, 3.335, 15.032], [9.73, 8.53, 10.439], [12.539, 9.147, 15.343], [3.706, 5.4, 14.741], [6.614, 2.763, 17.28], [7.06, 5.669, 14.558], [7.495, 3.883, 11.606]]}, "notes_on_the_results": {"known_limit": "Where our DFT code holds a lanthanide's 4f shell in the core, it uses pslibrary's PAW files with an added f projector. That projector was set by agreement with VASP, so a repeat in VASP isn't wholly independent. "}, "run_times": ["melt and quench of 2 cells with the learned potential PET-MAD, 64 runs (160 atoms): 2,003 to 4,885 s each on 4 vCPUs (AMD EPYC, Intel Xeon).", "r²SCAN relaxation in our DFT code, 125 runs (160 atoms): 117 to 984 s each on 16 vCPUs (AMD EPYC, Intel Xeon).", "HSE06 single point in our DFT code, 4 runs (160 atoms): 508 to 634 s each on 16 vCPUs (AMD EPYC)."]}